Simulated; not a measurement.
{"formula": "CsAuF4", "space_group": "Immm", "property": "electric field gradients and quadrupole couplings", "method": {"name": "r²SCAN", "program": "dft", "known_error": "These runs use's own PAW data, which differ from the ground state's."}, "notes": ["The gradients are for atoms at rest. Vzz is the tensor's principal value of largest size. A coupling is the size of eQVzz/h, for the isotope's tabulated quadrupole moment Q (Stone, IAEA, INDC(NDS)-0833, 2021). A site's number counts its element's sites in the structure's order.", "Spin–orbit coupling is left out, which can move the gradients at and beside Au. In our tests it moved some heavy elements' by next to nothing, and Bi's in Bi₂Se₃ by over half.", "The remaining notes are on the crystal's structure and ground state.", "In our tests on compounds of Rh, Ir, Pd, Pt or Au with oxygen or a halogen, the gap in r²SCAN was typically 30 to 50% narrower than HSE06's, which may itself be too wide.", "With spin–orbit coupling a gap in r²SCAN is usually too narrow, so it needn't be nearer the real one than the gap without."], "structure": {"cell": {"a": 5.384, "b": 6.64, "c": 12.676}, "sites": [["Cs", "4i", 0, 0, 0.2162], ["Au", "2b", 0, 0.5, 0.5], ["Au", "2d", 0.5, 0, 0.5], ["F", "4g", 0, 0.2095, 0], ["F", "4j", 0.5, 0, 0.3472], ["F", "8l", 0, 0.2983, 0.3899]], "relaxed_in": "r²SCAN", "starting_structure": "a calculated one from the Materials Project"}, "values": {"sites": {"Cs": {"Vzz_1e21_V_per_m2": -5.3, "asymmetry": 0.11, "isotope": "133Cs", "quadrupole_coupling_size_MHz": 0.439, "highest_NQR_line_MHz": 0.094}, "Au1": {"Vzz_1e21_V_per_m2": -16.6, "asymmetry": 0.22, "Vzz_axis": "along a", "isotope": "197Au", "quadrupole_coupling_size_MHz": 219, "highest_NQR_line_MHz": 111}, "Au2": {"Vzz_1e21_V_per_m2": -12.5, "asymmetry": 0.2, "Vzz_axis": "along a", "isotope": "197Au", "quadrupole_coupling_size_MHz": 166, "highest_NQR_line_MHz": 83.3}, "F1": {"Vzz_1e21_V_per_m2": 22.6, "asymmetry": 0.02}, "F2": {"Vzz_1e21_V_per_m2": 22.3, "asymmetry": 0.03}, "F3": {"Vzz_1e21_V_per_m2": 22.5, "asymmetry": 0.03}}}, "ground_state": {"method": "r²SCAN", "program": "dft", "energy_above_hull_meV_per_atom": 0, "magnetic_order": "none"}, "notes_on_the_results": {"notes": ["By Löwdin's projections in the DFT code, Au1's d orbitals hold 8.82 electrons, and dxy + dx²−y² − (dxz + dyz)/2 − dz² is −0.88, with z along the axis of Vzz; Au2's d orbitals hold 8.83 electrons, and dxy + dx²−y² − (dxz + dyz)/2 − dz² is −0.88, with z along the axis of Vzz. These counts move charge from anions to cations, so they compare only between sites with like neighbours, and to about 0.03 electron. A positive imbalance makes Vzz more positive, but uneven p orbitals, which aren't counted, often outweigh it.", "The gradient at Au1 and Au2 is less sure than the known error says. Those of linear gold(I) were 11 to 38% too small, and those of square-planar gold(III) up to 1.9 mm/s off, most of all where the measured one is near zero."]}, "run_times": {"this_property": ["r²SCAN single point with electric field gradients (12 atoms, 160 k-points): 36 s on 4 vCPUs (Intel Xeon).", "r²SCAN single point (12 atoms, 160 k-points): 15 s on 4 vCPUs (AMD EPYC).", "Together these used 3.4 vCPU-minutes."]}}